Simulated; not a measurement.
{"formula": "C27H29NO6S", "space_group": "P1", "property": "spin–orbit splittings at the band edges", "method": {"name": "r²SCAN with spin–orbit coupling", "program": "dft", "known_error": "In our tests on 11 semiconductors with no atom heavier than tellurium, r²SCAN's split-off energies were typically 5% under the measured ones (in Carrier and Wei, arXiv:cond-mat/0403409), while its gaps are usually too narrow, and its spin splittings have had only one test against measurement (Sakano et al., arXiv:1205.3005)."}, "notes": ["The bands, and so the gap, were made self-consistent with spin–orbit coupling, with no atom moved.", "Coordinates of k are in the reciprocal axes of the conventional cell.", "The remaining notes are on the crystal's structure and ground state.", "In a crystal of molecules, the gap in r²SCAN+rVV10 was typically 35 to 45% narrower than by G₀W₀ in our tests."], "values": {"r²SCAN_gap_without_the_coupling_eV": 3.38, "r²SCAN_gap_with_the_coupling_eV": 3.38, "valence_top_at": "zone-boundary point k = (0, 0, 0.5)", "conduction_bottom_at": "zone-boundary point k = (0.5, 0, 0)", "valence_spin_splitting_meV": 0, "valence_spin_splitting_coefficient_α_eV_Å": "under 0.05", "conduction_spin_splitting_meV": 0, "conduction_spin_splitting_coefficient_α_eV_Å": "under 0.05"}, "structure": {"cell": {"a": 5.665, "b": 8.116, "c": 12.896, "alpha": 89.5, "beta": 79.7, "gamma": 80.24}, "sites": [["C", "1a", 0, 0, 0], ["C", "1a", -0.0041, 0.5889, 0.4776], ["C", "1a", 0.0436, 0.8377, 0.9576], ["C", "1a", 0.0564, 0.5486, 0.2612], ["C", "1a", 0.1405, 0.0393, 0.0826], ["C", "1a", 0.1163, 1.0014, 0.6062], ["C", "1a", 0.2019, 0.4278, 0.3271], ["C", "1a", 0.183, 0.0188, 0.4983], ["C", "1a", 0.2476, 0.2545, 0.2768], ["C", "1a", 0.2524, 0.0558, 0.675], ["C", "1a", 0.3123, 0.2601, 0.1536], ["C", "1a", 0.3662, 0.431, 0.1162], ["C", "1a", 0.3854, 0.0928, 0.4604], ["C", "1a", 0.4537, 0.1298, 0.6359], ["C", "1a", 0.4524, 0.6261, 0.7008], ["C", "1a", 0.5208, 0.1503, 0.528], ["C", "1a", 0.5459, 0.5174, 0.7731], ["C", "1a", 0.5981, 0.6536, 0.6056], ["C", "1a", 0.662, 0.6015, 0.0892], ["C", "1a", 0.6854, 0.0736, 0.8947], ["C", "1a", 0.7278, 0.9113, 0.8539], ["C", "1a", 0.7872, 0.4366, 0.7504], ["C", "1a", 0.8229, 0.1183, 0.966], ["C", "1a", 0.838, 0.5712, 0.5824], ["C", "1a", 0.9102, 0.794, 0.8849], ["C", "1a", 0.9325, 0.4635, 0.6552], ["C", "1a", 1.0003, 0.7195, 0.3148], ["H", "1a", -0.0418, 0.272, 0.1344], ["H", "1a", -0.0407, 0.944, 0.6367], ["H", "1a", 0.0767, 0.9759, 0.1557], ["H", "1a", 0.0816, 0.2006, 0.2982], ["H", "1a", 0.0788, 0.975, 0.4445], ["H", "1a", 0.1195, 0.3996, 0.6365], ["H", "1a", 0.1716, 0.7651, 0.3164], ["H", "1a", 0.1695, 0.6284, 0.4859], ["H", "1a", 0.1819, 0.7451, 0.9834], ["H", "1a", 0.1998, 0.0402, 0.7592], ["H", "1a", 0.332, 0.9834, 0.0575], ["H", "1a", 0.2656, 0.6904, 0.7185], ["H", "1a", 0.3736, 0.4703, 0.3332], ["H", "1a", 0.3731, 0.4336, 0.0306], ["H", "1a", 0.4795, 0.1717, 0.1259], ["H", "1a", 0.4306, 0.496, 0.8471], ["H", "1a", 0.5595, 0.1735, 0.6889], ["H", "1a", 0.5265, 0.7385, 0.5492], ["H", "1a", 0.5624, 0.7147, 0.1324], ["H", "1a", 0.6274, 0.6062, 0.0082], ["H", "1a", 0.5424, 0.1661, 0.8721], ["H", "1a", 0.6758, 0.2093, 0.4967], ["H", "1a", 0.6206, 0.8753, 0.7989], ["H", "1a", 0.8558, 0.5929, 0.0877], ["H", "1a", 0.7917, 0.2459, 0.9963], ["H", "1a", 0.8624, 0.3519, 0.8063], ["H", "1a", 0.8835, 0.8079, 0.2741], ["H", "1a", 0.8851, 0.5029, 0.2593], ["H", "1a", 0.9445, 0.6672, 0.8533], ["O", "1a", 0.0532, 0.4269, 0.4286], ["O", "1a", 0.1808, 0.5653, 0.1566], ["O", "1a", 0.4734, 0.9479, 0.2741], ["O", "1a", 0.591, 0.4544, 0.1386], ["O", "1a", 0.7055, 0.1719, 0.3042], ["O", "1a", 0.8685, 0.7069, 0.4187], ["N", "1a", 0.1283, 0.2177, 0.0986], ["S", "1a", 0.4788, 0.1072, 0.3228]], "relaxed_in": "r²SCAN+rVV10", "starting_structure": "a measured one from the Crystallography Open Database"}, "ground_state": {"method": "r²SCAN+rVV10", "program": "dft", "energy_above_hull_meV_per_atom": 219, "magnetic_order": "none"}, "notes_on_the_results": {"notes": ["Without the coupling, neither edge is a threefold level that lies clear of the other bands, so no split-off energy is given.", "Spins at the valence edge: the band's two branches lie within 1 meV of each other. Near the zone-boundary point k = (0, 0, 0.5) they have no splitting that is linear in k, or one with a coefficient under 0.05 eV Å.", "Spins at the conduction edge: the band's two branches lie within 1 meV of each other. Near the zone-boundary point k = (0.5, 0, 0) they have no splitting that is linear in k, or one with a coefficient under 0.05 eV Å.", "The remaining notes are on the crystal's structure and ground state.", "Its volume ends 6% smaller than in the measured structure from which it began. The calculation leaves out thermal and zero-point expansion."]}, "run_times": {"this_property": ["r²SCAN single point, 2 runs (64 atoms): 12 s (18 k-points) and 47 s (80 k-points) on 16 vCPUs (Intel Xeon).", "r²SCAN single point with band energies, 3 runs (64 atoms, 18 k-points): from 40 s (bands at 46 k-points) to 74 s (bands at 80 k-points) on 16 vCPUs (Intel Xeon), summing to 2.6 min.", "r²SCAN+SOC single point with band energies (64 atoms, 18 k-points, with a search for the band edges over many further k-points): 4.7 min on 16 vCPUs (Intel Xeon).", "Together these used 2.2 vCPU-hours."]}}